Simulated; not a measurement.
{"formula": "PbIn2S4", "space_group": "Pnma", "property": "phonon spectrum", "method": {"name": "harmonic phonons by finite displacements in r²SCAN", "program": "The DFT code for the forces and phonopy 4.13 for the interpolation, with our own scripts for the force constants and sums", "known_error": "In our tests of r²SCAN on insulators without moments, the highest optical frequency at Γ, without any longitudinal shift, was typically 1.3% from the measured one (91 crystals) and the entropy at 298 K 1.2% (62), with nine in ten within about 6 and 4%, but one soft polar mode was 30% too low."}, "notes": ["The force constants are from frozen waves at 8 distinct wavevectors, on a superlattice that is at least 7 Å across.", "The LO–TO splitting is from Born charges and ε∞ found by perturbation theory with r²SCAN.", "On a superlattice under 10 Å across the displacements may be off by 5% or more, since it has few of the long waves on which they rest.", "The sums over the modes are given whether or not the crystal survives to each temperature, and leave out anharmonicity and thermal expansion.", "An instability between the calculated wavevectors could be missed, as could a weak one to a uniform strain.", "The Debye temperature is that of a Debye spectrum with the same mean frequency, and can lie far from the usual one, which rests on the sound waves.", "The dispersion's lines are in the reciprocal axes of the conventional cell, and run from Γ up to the wave that doubles the primitive cell. A point with * is interpolated, which is least sure for the lowest branches, and can make a real mode imaginary. At ζ = 0 the longitudinal modes have their shift for that direction. On a superlattice under 10 Å across, a low mode with * can be off by half or more, as one was in our test of HfVGe.", "Wavevectors q are in the reciprocal axes of the conventional cell.", "The vibrations are calculated without spin–orbit coupling, which can shift them with such heavy atoms.", "The remaining notes are on the crystal's structure and ground state.", "With spin–orbit coupling a gap in r²SCAN is usually too narrow, so it needn't be nearer the real one than the gap without."], "caution": "The crystal's structure or ground state is in some doubt; see the notes after the results.", "structure": {"cell": {"a": 11.902, "b": 3.867, "c": 13.746}, "sites": [["Pb", "4c", 0.2541, 0.25, 0.1621], ["In", "4c", 0.0689, 0.25, 0.3872], ["In", "4c", 0.0802, 0.25, 0.9018], ["S", "4c", 0.0882, 0.25, 0.5724], ["S", "4c", 0.2946, 0.25, 0.8363], ["S", "4c", 0.3768, 0.25, 0.528], ["S", "4c", 0.4629, 0.25, 0.2807]], "relaxed_in": "r²SCAN", "starting_structure": "a measured one from the Crystallography Open Database"}, "values": {"has_imaginary_modes": false, "highest_frequency_cm-1": 328, "optical_frequencies_at_gamma_cm-1": [24, 24, 24, 32, 32, 39, 42, 43, 50, 53, 56, 56, 56, 58, 59, 62, 62, 64, 68, 75, 75, 78, 84, 99, 102, 108, 111, 114, 123, 125, 127, 130, 133, 138, 138, 140, 144, 146, 154, 156, 170, 170, 173, 173, 174, 187, 188, 192, 194, 198, 198, 202, 209, 213, 213, 221, 225, 226, 226, 232, 232, 233, 238, 238, 242, 247, 248, 248, 263, 270, 275, 289, 290, 291, 301, 306, 309, 317, 319, 327, 328], "frequencies_at_zone_boundary_cm-1": {"q = (0, 0, 1/2)": [21, 21, 24, 24, 24, 24, 40, 40, 43, 43, 45, 45, 51, 51, 56, 56, 60, 60, 60, 60, 66, 66, 76, 76, 76, 76, 98, 98, 109, 109, 124, 124, 125, 125, 133, 133, 138, 138, 142, 142, 154, 154, 166, 166, 170, 170, 181, 181, 191, 191, 196, 196, 201, 201, 210, 210, 214, 214, 220, 220, 222, 222, 233, 233, 239, 239, 240, 240, 247, 247, 265, 265, 281, 281, 289, 289, 302, 302, 308, 308, 322, 322, 327, 327], "q = (1/2, 0, 0)": [23, 23, 24, 24, 28, 28, 36, 36, 37, 37, 46, 46, 48, 48, 57, 57, 62, 62, 64, 64, 66, 66, 76, 76, 79, 79, 102, 102, 111, 111, 118, 118, 125, 125, 130, 130, 139, 139, 144, 144, 160, 160, 169, 169, 169, 169, 180, 180, 182, 182, 195, 195, 197, 197, 210, 210, 217, 217, 220, 220, 232, 232, 235, 235, 240, 240, 246, 246, 247, 247, 256, 256, 283, 283, 289, 289, 297, 297, 308, 308, 317, 317, 328, 328], "q = (1/2, 0, 1/2)": [23, 23, 23, 23, 30, 30, 35, 35, 45, 45, 46, 46, 50, 50, 54, 54, 62, 62, 67, 67, 72, 72, 76, 76, 78, 78, 83, 83, 111, 111, 115, 115, 125, 125, 137, 137, 139, 139, 149, 149, 149, 149, 168, 168, 168, 168, 183, 183, 183, 183, 195, 195, 200, 200, 215, 215, 215, 215, 216, 216, 224, 224, 235, 235, 241, 241, 247, 247, 250, 250, 257, 257, 282, 282, 286, 286, 300, 300, 307, 307, 321, 321, 326, 326], "q = (0, 1/2, 0)": [36, 36, 39, 39, 43, 43, 46, 46, 63, 63, 67, 67, 72, 72, 74, 74, 78, 78, 79, 79, 83, 83, 92, 92, 94, 94, 103, 103, 127, 127, 129, 129, 146, 146, 149, 149, 150, 150, 157, 157, 157, 157, 159, 159, 176, 176, 178, 178, 193, 193, 198, 198, 214, 214, 218, 218, 222, 222, 223, 223, 246, 246, 249, 249, 258, 258, 266, 266, 271, 271, 283, 283, 283, 283, 283, 283, 300, 300, 302, 302, 304, 304, 308, 308], "q = (0, 1/2, 1/2)": [36, 36, 39, 39, 43, 43, 46, 46, 63, 63, 67, 67, 73, 73, 74, 74, 78, 78, 81, 81, 84, 84, 86, 86, 90, 90, 108, 108, 127, 127, 127, 127, 144, 144, 149, 149, 151, 151, 155, 155, 159, 159, 166, 166, 178, 178, 179, 179, 197, 197, 197, 197, 208, 208, 213, 213, 215, 215, 232, 232, 239, 239, 247, 247, 263, 263, 270, 270, 274, 274, 276, 276, 284, 284, 285, 285, 300, 300, 302, 302, 304, 304, 307, 307], "q = (1/2, 1/2, 1/2)": [39, 39, 39, 39, 44, 44, 44, 44, 70, 70, 70, 70, 71, 71, 71, 71, 80, 80, 80, 80, 84, 84, 84, 84, 98, 98, 98, 98, 127, 127, 127, 127, 144, 144, 144, 144, 157, 157, 157, 157, 159, 159, 159, 159, 179, 179, 179, 179, 197, 197, 197, 197, 206, 206, 206, 206, 230, 230, 230, 230, 245, 245, 245, 245, 261, 261, 261, 261, 279, 279, 279, 279, 283, 283, 283, 283, 301, 301, 301, 301, 305, 305, 305, 305], "q = (1/2, 1/2, 0)": [39, 39, 39, 39, 44, 44, 44, 44, 67, 67, 67, 67, 72, 72, 72, 72, 80, 80, 80, 80, 84, 84, 84, 84, 98, 98, 98, 98, 127, 127, 127, 127, 144, 144, 144, 144, 153, 153, 153, 153, 160, 160, 160, 160, 181, 181, 181, 181, 192, 192, 192, 192, 213, 213, 213, 213, 231, 231, 231, 231, 246, 246, 246, 246, 259, 259, 259, 259, 278, 278, 278, 278, 284, 284, 284, 284, 301, 301, 301, 301, 306, 306, 306, 306]}, "dispersion_cm-1": {"(ζ, 0, 0)": {"ζ = 0": [0, 0, 0, 24, 24, 24, 32, 32, 39, 42, 45, 50, 53, 56, 56, 57, 58, 59, 62, 62, 64, 75, 75, 78, 82, 84, 99, 105, 108, 111, 114, 123, 127, 130, 130, 133, 139, 140, 144, 146, 153, 154, 170, 170, 173, 173, 174, 177, 187, 188, 192, 194, 198, 202, 209, 213, 213, 221, 225, 225, 226, 232, 232, 233, 233, 238, 242, 247, 248, 248, 253, 270, 275, 288, 289, 290, 291, 301, 306, 309, 317, 319, 327, 328], "ζ = 1/4*": [14, 16, 24, 24, 24, 24, 33, 34, 38, 41, 45, 47, 50, 54, 57, 57, 58, 60, 62, 65, 65, 75, 75, 77, 81, 81, 97, 106, 110, 112, 113, 124, 125, 126, 131, 132, 138, 140, 144, 145, 155, 159, 169, 170, 170, 171, 178, 179, 184, 186, 194, 194, 197, 200, 209, 212, 215, 218, 221, 224, 227, 232, 233, 235, 238, 241, 242, 246, 247, 247, 252, 265, 278, 287, 288, 289, 294, 300, 307, 308, 317, 319, 327, 328], "ζ = 1/2": [23, 23, 24, 24, 28, 28, 36, 36, 37, 37, 46, 46, 48, 48, 57, 57, 62, 62, 64, 64, 66, 66, 76, 76, 79, 79, 102, 102, 111, 111, 118, 118, 125, 125, 130, 130, 139, 139, 144, 144, 160, 160, 169, 169, 169, 169, 180, 180, 182, 182, 195, 195, 197, 197, 210, 210, 217, 217, 220, 220, 232, 232, 235, 235, 240, 240, 246, 246, 247, 247, 256, 256, 283, 283, 289, 289, 297, 297, 308, 308, 317, 317, 328, 328]}, "(0, ζ, 0)": {"ζ = 0": [0, 0, 0, 24, 24, 24, 32, 39, 42, 43, 49, 50, 53, 56, 56, 56, 58, 59, 62, 63, 64, 68, 75, 75, 78, 84, 99, 102, 108, 111, 114, 123, 125, 130, 133, 138, 139, 140, 144, 146, 150, 154, 156, 170, 173, 173, 174, 187, 188, 192, 192, 194, 198, 198, 202, 213, 213, 221, 225, 226, 226, 232, 232, 233, 237, 238, 238, 247, 248, 248, 263, 270, 275, 289, 290, 291, 294, 301, 306, 309, 317, 319, 327, 328], "ζ = 1/4*": [32, 33, 37, 39, 42, 44, 44, 48, 52, 55, 57, 58, 62, 63, 66, 68, 68, 73, 75, 76, 82, 83, 88, 96, 104, 108, 110, 112, 114, 117, 119, 123, 125, 131, 132, 138, 141, 143, 143, 146, 160, 164, 165, 165, 175, 176, 178, 180, 193, 199, 204, 209, 210, 211, 213, 216, 218, 219, 222, 231, 236, 237, 237, 239, 239, 252, 254, 256, 258, 260, 269, 272, 276, 281, 284, 290, 291, 293, 299, 302, 311, 311, 316, 317], "ζ = 1/2": [36, 36, 39, 39, 43, 43, 46, 46, 63, 63, 67, 67, 72, 72, 74, 74, 78, 78, 79, 79, 83, 83, 92, 92, 94, 94, 103, 103, 127, 127, 129, 129, 146, 146, 149, 149, 150, 150, 157, 157, 157, 157, 159, 159, 176, 176, 178, 178, 193, 193, 198, 198, 214, 214, 218, 218, 222, 222, 223, 223, 246, 246, 249, 249, 258, 258, 266, 266, 271, 271, 283, 283, 283, 283, 283, 283, 300, 300, 302, 302, 304, 304, 308, 308]}, "(0, 0, ζ)": {"ζ = 0": [0, 0, 0, 24, 24, 24, 32, 32, 39, 42, 43, 50, 53, 56, 56, 56, 58, 59, 62, 63, 64, 68, 75, 78, 84, 85, 99, 102, 109, 111, 115, 123, 125, 127, 130, 133, 138, 139, 140, 144, 146, 156, 161, 170, 173, 173, 174, 187, 188, 192, 194, 198, 198, 202, 209, 210, 213, 213, 221, 225, 226, 226, 232, 233, 233, 238, 238, 242, 247, 248, 263, 269, 275, 285, 289, 291, 301, 302, 306, 309, 319, 322, 327, 328], "ζ = 1/4*": [13, 14, 23, 24, 24, 26, 30, 35, 39, 41, 43, 48, 51, 55, 56, 58, 59, 60, 61, 61, 65, 68, 75, 77, 78, 82, 95, 104, 107, 111, 119, 123, 125, 126, 131, 134, 138, 140, 142, 142, 146, 159, 160, 169, 172, 172, 176, 185, 190, 191, 195, 198, 198, 203, 209, 209, 212, 215, 220, 221, 224, 224, 233, 234, 235, 238, 239, 241, 247, 247, 263, 268, 277, 284, 289, 290, 301, 302, 307, 309, 320, 322, 327, 327], "ζ = 1/2": [21, 21, 24, 24, 24, 24, 40, 40, 43, 43, 45, 45, 51, 51, 56, 56, 60, 60, 60, 60, 66, 66, 76, 76, 76, 76, 98, 98, 109, 109, 124, 124, 125, 125, 133, 133, 138, 138, 142, 142, 154, 154, 166, 166, 170, 170, 181, 181, 191, 191, 196, 196, 201, 201, 210, 210, 214, 214, 220, 220, 222, 222, 233, 233, 239, 239, 240, 240, 247, 247, 265, 265, 281, 281, 289, 289, 302, 302, 308, 308, 322, 322, 327, 327]}}, "density_of_states": {"bin_width_cm-1": 20, "percent_of_modes": [0, 6, 8, 11, 5, 5, 6, 7, 6, 6, 7, 7, 7, 5, 6, 6, 1]}, "mean_frequency_cm-1": 165, "mean_frequency_by_element_cm-1": {"Pb": 54, "In": 114, "S": 219}, "debye_temperature_of_the_mean_frequency_K": 317, "widest_gap_cm-1": 0, "zero_point_energy_meV_per_atom": 30.7, "vibrational_free_energy_meV_per_atom": {"50 K": 30, "100 K": 25, "200 K": 3, "298 K": -30, "600 K": -172, "1000 K": -420}, "vibrational_entropy_J_per_K_mol_atoms": {"50 K": 5.6, "100 K": 13.9, "200 K": 27.1, "298 K": 36.1, "600 K": 53.0, "1000 K": 65.6}, "isochoric_heat_capacity_J_per_K_mol_atoms": {"50 K": 8.4, "100 K": 15.8, "200 K": 21.7, "298 K": 23.4, "600 K": 24.5, "1000 K": 24.8}, "isochoric_specific_heat_at_298_K_J_per_g_K": 0.289, "mean_on_site_force_constant_N_per_m": {"Pb": 46, "In": 111, "S": 98}, "rms_displacement_along_one_axis_at_298_K_Å": {"Pb": 0.138, "In": 0.103, "S": 0.099}, "rms_displacement_along_one_axis_at_0_K_Å": {"Pb": 0.042, "In": 0.041, "S": 0.053}, "rms_displacement_by_axis_at_298_K_Å": {"Pb": {"a": 0.143, "b": 0.136, "c": 0.133}, "In": {"a": 0.112, "b": 0.096, "c": 0.101}, "S": {"a": 0.103, "b": 0.096, "c": 0.099}}}, "ground_state": {"method": "r²SCAN", "program": "dft", "energy_above_hull_meV_per_atom": 0, "magnetic_order": "none"}, "notes_on_the_results": {"notes": ["The optical frequencies at Γ are without the shift of the longitudinal modes, which takes none above the highest.", "The zone's boundary is listed only where a wave doubles the cell. The softest mode there has 84% of its kinetic energy on Pb and 11% on In, and moves the atoms mostly along b. Pb moves furthest.", "The spectrum has no gap wider than 6 cm⁻¹.", "The remaining notes are on the crystal's structure and ground state.", "The crystal's relaxation moved far from the starting structure.", "Learned potentials relaxed some other structures of this formula and put them higher, and DFT didn't calculate them, so one may still be lower.", "Spin–orbit coupling narrows the gap in r²SCAN little, if at all. In our tests on such compounds of Pb, Bi or Po, that gap was typically 20 to 30% narrower than HSE06's, which may itself be too wide."]}, "run_times": {"this_property": ["r²SCAN single point (28 atoms, 48 k-points): 67 s on 4 vCPUs (Intel Xeon).", "r²SCAN single point, 114 runs: from 23 s (28 atoms, 48 k-points) to 1.7 min (56 atoms, 24 k-points) on 16 vCPUs (Intel Xeon), summing to 1.8 h.", "r²SCAN DFPT permittivity and Born charges with their ground state (28 atoms, 24 k-points, further k-points of its own for the field's response): 4.1 min on 16 vCPUs (Intel Xeon).", "phonopy, phonon spectrum and thermal properties from given force constants (28 atoms): 8 s on 4 vCPUs (Intel Xeon).", "phonopy, phonon density of states from given force constants (28 atoms): 2 s on 4 vCPUs (Intel Xeon).", "phonopy, phonon dispersion from given force constants (28 atoms): 2 s on 4 vCPUs (Intel Xeon).", "Together these used 29 vCPU-hours."]}}